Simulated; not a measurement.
{"formula": "CeNi4Si", "space_group": "Cmmm", "property": "band gap", "method": {"name": "HSE06, without phonons or spin–orbit coupling", "program": "dft", "known_error": "In our tests HSE06 closed several narrow gaps, of up to 0.3 eV, and an optical one of 0.75 eV. A zero can also be false where the real crystal has a lower symmetry."}, "notes": ["The remaining notes are on the crystal's structure and ground state.", "r²SCAN leaves the 4f electron of trivalent Ce at the Fermi level, which can make an insulator a metal. A partly filled 4f shell has several states in r²SCAN, and a calculation can end in one that is up to 0.1 eV per atom above the lowest."], "structure": {"cell": {"a": 5.031, "b": 8.079, "c": 3.991}, "sites": [["Ce", "2a", 0, 0, 0], ["Ni", "4f", 0.25, 0.25, 0.5], ["Ni", "4i", 0, 0.3383, 0], ["Si", "2c", 0.5, 0, 0.5]], "relaxed_in": "r²SCAN", "starting_structure": "a calculated one from the Materials Project"}, "values": {"band_gap_eV": 0.0}, "ground_state": {"method": "r²SCAN", "program": "dft", "energy_above_hull_meV_per_atom": 0, "band_gap_eV": 0.0, "magnetic_order": "none"}, "run_times": {"this_property": ["HSE06 single point with band energies (6 atoms, 216 k-points, bands at 10 k-points): 2.2 min on 16 vCPUs (AMD EPYC)."]}}